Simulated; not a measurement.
{"formula": "Y8SbAs3Te4", "space_group": "R-3m", "property": "orbital make-up of the electronic states", "method": {"name": "r²SCAN+rVV10, with Löwdin's projections of the states", "program": "our DFT code", "known_error": "In our tests on 61 crystals, our DFT code and VASP agreed within 0.05 eV on a centre and 1 point on a share nine times in ten, but another choice of orbitals often changes a share by 10 to 60% of itself, and typically moves a centre by 0.1 eV, or by 0.3 for an early metal's d and 0.7 for a metal's p."}, "notes": ["Our DFT code projects the states on free atoms' orbitals, made orthogonal by Löwdin's method, and our own script averages over energy, so counts and shares are approximate.", "A shell's centre is the mean energy of the middle 80% of its filled states, over all its element's atoms, and its marks are the means around their 10% and 90% points. Its count includes its share of the bonds, so a formally empty shell has one too.", "Energies are from the Fermi level, and states are counted down to −17 eV. A shell may have gaps between its marks, so its centre is a mean and needn't be a level. Weight in a distant band can pull a mark far out, and the centre too.", "Densities of states are of both spins, and are converged to about 5%, except beside narrow peaks and in dips. Those at the Fermi level are averaged over about 0.1 eV, so beside a steep edge they take in its tail.", "The rest of the states lies in shells that aren't named, such as most elements' outer s, or in no orbital, as between the atoms. Most metals' empty p shells aren't projected on, so their neighbours' counts and shares take in part of that weight.", "The d shell of Y is wide enough to take in part of the neighbours' states, so its weight in the filled states and at the Fermi level can be too high.", "These states are calculated without spin–orbit coupling, which would split Sb 5p and Te 5p."], "structure": {"cell": {"a": 8.46, "c": 21.181}, "sites": [["Y", "6c", 0, 0, 0.2609], ["Y", "18h", 0.1609, 0.8391, 0.5922], ["Sb", "3a", 0, 0, 0], ["As", "9e", 0.5, 0, 0], ["Te", "3b", 0, 0, 0.5], ["Te", "9d", 0.5, 0, 0.5]], "relaxed_in": "r²SCAN+rVV10", "starting_structure": "a calculated one from the Alexandria database"}, "values": {"filled_shells": {"Y 4d": {"electrons_per_atom": 2.1, "centre_eV": null, "lower_mark_eV": null, "upper_mark_eV": -0.4}, "Sb 5s": {"electrons_per_atom": 1.5, "centre_eV": -10.06, "lower_mark_eV": -10.1, "upper_mark_eV": -9.4}, "Sb 5p": {"electrons_per_atom": 3.9, "centre_eV": -3.07, "lower_mark_eV": -4.7, "upper_mark_eV": -2.2}, "As 4s": {"electrons_per_atom": 1.5, "centre_eV": -11.43, "lower_mark_eV": -11.6, "upper_mark_eV": -11.1}, "As 4p": {"electrons_per_atom": 4.0, "centre_eV": -3.35, "lower_mark_eV": -4.7, "upper_mark_eV": -2.6}, "Te 5s": {"electrons_per_atom": 1.6, "centre_eV": -12.52, "lower_mark_eV": -13.0, "upper_mark_eV": -12.0}, "Te 5p": {"electrons_per_atom": 4.6, "centre_eV": -4.16, "lower_mark_eV": -5.4, "upper_mark_eV": -2.8}}, "states_at_the_fermi_level_per_eV_per_atom": 0.38, "mean_states_per_eV_per_atom_in_ranges_from_the_fermi_level": {"−1.5 to 0 eV": 0.17, "−0.3 to 0 eV": 0.37, "0 to 0.3 eV": 0.35, "0 to 1.5 eV": 0.54}, "shares_at_the_fermi_level_percent": {"Y 4d": 84, "Te 5p": 6, "As 4p": 3, "Sb 5p": 1, "the rest": 5}, "states_at_the_fermi_level_per_eV_per_atom_of_its_element": {"Y 4d": 0.64, "Sb 5s": 0.003, "Sb 5p": 0.086, "As 4s": 0.005, "As 4p": 0.061, "Te 5s": 0.004, "Te 5p": 0.085}}, "ground_state": {"method": "r²SCAN+rVV10", "program": "our DFT code", "energy_above_hull_meV_per_atom": 19, "magnetic_order": "none"}, "notes_on_the_results": {"notes": ["Part of Y 4d lies far down, among the s bands, which pull its lower mark down to −9.1 eV, and can pull its centre too, which comes out at −3.39 eV, so neither is given as a value.", "Within 1.5 eV of the Fermi level the density of states, per eV and atom and averaged over about 0.1 eV, is highest (0.88) at the upper end of that range. Within 1.5 eV of the Fermi level it is lowest (0.007) at −1.40 eV."]}, "run_times": {"this_property": ["Our DFT code, r²SCAN+rVV10 single point with density of states (16 atoms, 5×5×5 k-mesh, 10×10×10 k-mesh for the density of states): 60 s on 16 vCPUs (Intel Xeon)."]}}